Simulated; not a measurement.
{"series": "Guests between the atoms in ZnSe (F-43m)", "what_changes": "the guest", "about": "These values are gathered from the members' own records, and the series may have further members that aren't given here. A pair of members is compared in the methods that have both. The methods disagree on it if two put it in opposite orders, each by more than any stated margin, and it's otherwise too close to tell if one is within that margin. Signs are counted likewise. A percentage is null where the mean size is within the margin. Agreement between methods doesn't show that they're right.", "quantities": [{"quantity": "the donor level, at which it stops being positive, in eV below the conduction-band bottom", "methods_and_checks": ["Each member is one guest atom in a supercell at one k-point, corrected for the cell's size, and usually by a larger cell in r²SCAN, which in narrow gaps has four. With VASP its structures were searched for in PBEsol and relaxed in r²SCAN, with rVV10 where that is named. The hybrids HSE06 and DD-RSH-CAM, in our DFT code, start mainly from those and from each other's, and r²SCAN's levels are set against HSE06's band edges, so the three aren't independent. Spin–orbit coupling is left out. Where an element has several sites, members may be on different ones. A value that isn't settled is left out, and the members' own records have further doubts. On 104 measured levels r²SCAN was 14% of the gap off on average, which passed our mark. It missed on 3d metals on a site and in Ge. On 105 measured levels HSE06 was 13% of the gap off on average, which passed our mark. It missed on 3d metals on a site, on interstitials and in Ge. On 98 measured levels DD-RSH-CAM was 16% of the gap off on average, which passed our mark. It missed on 3d metals on a site, on interstitials, in Ge, on single acceptors, on interstitial hydrogen and on 3d metals. The tests of the method as it's run here weren't blind: the calculation, and our rules for which values count, were refined after results on those cases had been seen, though nothing was fitted to them. In earlier blind tests against measurement, all three passed our mark on hydrogen and missed it on single donors, and r²SCAN passed it on 3d metals and missed it on single acceptors. A level in the gap is never negative, so the tally of signs says nothing here."], "members": [{"member": "H", "note": "It is (+1/−1) in each method.", "r²SCAN": 0.77, "HSE06": 0.7, "DD-RSH-CAM": 1.07}, {"member": "Li", "note": "A hydrogen-like model gives it in each method.", "r²SCAN": 0.02, "HSE06": 0.02, "DD-RSH-CAM": 0.02}, {"member": "B", "note": "At a charge of +1 it has taken one Zn's site in r²SCAN, so the atom without a site is the host's.", "r²SCAN": 0.74, "HSE06": 0.43, "DD-RSH-CAM": 0.71}, {"member": "C", "r²SCAN": 1.48, "HSE06": 1.44, "DD-RSH-CAM": 1.82}, {"member": "N", "r²SCAN": 1.72, "HSE06": 1.77, "DD-RSH-CAM": 2.11}, {"member": "O", "r²SCAN": 2.24, "HSE06": 2.29, "DD-RSH-CAM": 2.63}, {"member": "F", "note": "It is (+1/−1) in each method.", "r²SCAN": 2.11, "HSE06": 2.04, "DD-RSH-CAM": 2.47}, {"member": "Na", "note": "A hydrogen-like model gives it in each method.", "r²SCAN": 0.02, "HSE06": 0.02, "DD-RSH-CAM": 0.02}, {"member": "Mg", "note": "It is (+2/0) in each method. It was also given starting structures that our other runs suggested, which other members may have lacked. At a charge of 0 it has taken one Zn's site in r²SCAN, so the atom without a site is the host's.", "r²SCAN": 0.42, "HSE06": 0.27, "DD-RSH-CAM": 0.48}, {"member": "Al", "note": "A hydrogen-like model gives it in each method. It was also given starting structures that our other runs suggested, which other members may have lacked. At a charge of +3 and +1 it has taken one Zn's site in r²SCAN, so the atom without a site is the host's.", "r²SCAN": 0.02, "HSE06": 0.02, "DD-RSH-CAM": 0.02}, {"member": "Si", "note": "HSE06 isn't given the part of the larger supercell's change that it has already gained. It was also given starting structures that our other runs suggested, which other members may have lacked. At a charge of +4 it has taken one Zn's site in r²SCAN, so the atom without a site is the host's. At a charge of −2 it has taken one Se's site in r²SCAN, so the atom without a site is the host's.", "r²SCAN": 0.98, "HSE06": 0.86, "DD-RSH-CAM": 1.08}, {"member": "P", "note": "It isn't settled in r²SCAN.", "HSE06": 1.08, "DD-RSH-CAM": 1.36}, {"member": "Cl", "note": "It is (+1/−1) in each method.", "r²SCAN": 1.11, "HSE06": 1.09, "DD-RSH-CAM": 1.49}, {"member": "Ar", "note": "It is (+2/0) in each method. Its charges are probably the host's.", "r²SCAN": 1.81, "HSE06": 1.75, "DD-RSH-CAM": 2.17}, {"member": "K", "note": "A hydrogen-like model gives it in each method.", "r²SCAN": 0.02, "HSE06": 0.02, "DD-RSH-CAM": 0.02}, {"member": "Fe", "note": "It isn't settled in HSE06 and DD-RSH-CAM.", "r²SCAN": 0.04}, {"member": "Ni", "note": "It isn't settled in DD-RSH-CAM.", "r²SCAN": 1.06, "HSE06": 0.54}, {"member": "Cu", "note": "A hydrogen-like model gives it in each method.", "r²SCAN": 0.02, "HSE06": 0.02, "DD-RSH-CAM": 0.02}, {"member": "As", "note": "At a charge of +3 it has taken one Zn's site in r²SCAN, so the atom without a site is the host's.", "r²SCAN": 0.98, "HSE06": 0.89, "DD-RSH-CAM": 1.19}, {"member": "Mo", "r²SCAN": 0.36, "HSE06": 0.25, "DD-RSH-CAM": 0.5}, {"member": "Ru", "r²SCAN": 0.92, "HSE06": 0.83, "DD-RSH-CAM": 1.2}, {"member": "Pd", "r²SCAN": 1.62, "HSE06": 1.59, "DD-RSH-CAM": 1.78}, {"member": "Ag", "note": "A hydrogen-like model gives it in each method.", "r²SCAN": 0.02, "HSE06": 0.02, "DD-RSH-CAM": 0.02}, {"member": "W", "note": "It was also given starting structures that our other runs suggested, which other members may have lacked.", "r²SCAN": 0.26, "HSE06": 0.14, "DD-RSH-CAM": 0.42}, {"member": "Pt", "note": "It is (+2/0) in DD-RSH-CAM.", "r²SCAN": 1.8, "HSE06": 1.86, "DD-RSH-CAM": 2.26}, {"member": "Au", "note": "A hydrogen-like model gives it in HSE06. It isn't settled in r²SCAN.", "HSE06": 0.02, "DD-RSH-CAM": 0.17}], "agreement": {"margin": 0.05, "all methods": {"on_each_member's_sign": {"agree": 18, "disagree": 0, "too_close_to_tell": 7}, "on_each_pair's_order": {"agree": 262, "disagree": 5, "too_close_to_tell": 31}}, "r²SCAN against HSE06": {"on_each_member's_sign": {"agree": 17, "disagree": 0, "too_close_to_tell": 6}, "on_each_pair's_order": {"agree": 227, "disagree": 4, "too_close_to_tell": 22}, "mean_difference": 0.0713, "mean_absolute_difference_as_percent_of_the_mean_size": 10.4, "mean_absolute_difference_in_changes_between_members_as_percent_of_their_mean_size": 14.0}, "DD-RSH-CAM against HSE06": {"on_each_member's_sign": {"agree": 17, "disagree": 0, "too_close_to_tell": 7}, "on_each_pair's_order": {"agree": 247, "disagree": 0, "too_close_to_tell": 29}, "mean_difference": 0.234, "mean_absolute_difference_as_percent_of_the_mean_size": 28.9, "mean_absolute_difference_in_changes_between_members_as_percent_of_their_mean_size": 20.3}}}, {"quantity": "the acceptor level, at which it turns negative, in eV above the valence-band top", "methods_and_checks": ["Each member is one guest atom in a supercell at one k-point, corrected for the cell's size, and usually by a larger cell in r²SCAN, which in narrow gaps has four. With VASP its structures were searched for in PBEsol and relaxed in r²SCAN, with rVV10 where that is named. The hybrids HSE06 and DD-RSH-CAM, in our DFT code, start mainly from those and from each other's, and r²SCAN's levels are set against HSE06's band edges, so the three aren't independent. Spin–orbit coupling is left out. Where an element has several sites, members may be on different ones. A value that isn't settled is left out, and the members' own records have further doubts. On 104 measured levels r²SCAN was 14% of the gap off on average, which passed our mark. It missed on 3d metals on a site and in Ge. On 105 measured levels HSE06 was 13% of the gap off on average, which passed our mark. It missed on 3d metals on a site, on interstitials and in Ge. On 98 measured levels DD-RSH-CAM was 16% of the gap off on average, which passed our mark. It missed on 3d metals on a site, on interstitials, in Ge, on single acceptors, on interstitial hydrogen and on 3d metals. The tests of the method as it's run here weren't blind: the calculation, and our rules for which values count, were refined after results on those cases had been seen, though nothing was fitted to them. In earlier blind tests against measurement, all three passed our mark on hydrogen and missed it on single donors, and r²SCAN passed it on 3d metals and missed it on single acceptors. A level in the gap is never negative, so the tally of signs says nothing here."], "members": [{"member": "H", "note": "It is (+1/−1) in each method.", "r²SCAN": 1.65, "HSE06": 1.72, "DD-RSH-CAM": 2.01}, {"member": "Li", "note": "None was found in each method."}, {"member": "B", "note": "At a charge of +1 it has taken one Zn's site in r²SCAN, so the atom without a site is the host's.", "r²SCAN": 2.2, "HSE06": 2.21, "DD-RSH-CAM": 2.64}, {"member": "C", "r²SCAN": 1.93, "HSE06": 1.93, "DD-RSH-CAM": 2.36}, {"member": "N", "r²SCAN": 1.84, "HSE06": 1.86, "DD-RSH-CAM": 2.35}, {"member": "O", "note": "It is (0/−2) in each method.", "r²SCAN": 1.56, "HSE06": 1.67, "DD-RSH-CAM": 1.96}, {"member": "F", "note": "It is (+1/−1) in each method.", "r²SCAN": 0.31, "HSE06": 0.38, "DD-RSH-CAM": 0.61}, {"member": "Na", "note": "None was found in each method."}, {"member": "Mg", "note": "None is counted, though there may be one, in each method. It was also given starting structures that our other runs suggested, which other members may have lacked. At a charge of 0 it has taken one Zn's site in r²SCAN, so the atom without a site is the host's."}, {"member": "Al", "note": "None was found in each method. It was also given starting structures that our other runs suggested, which other members may have lacked. At a charge of +3 and +1 it has taken one Zn's site in r²SCAN, so the atom without a site is the host's."}, {"member": "Si", "note": "It is (0/−2) in each method. HSE06 isn't given the part of the larger supercell's change that it has already gained. It was also given starting structures that our other runs suggested, which other members may have lacked. At a charge of +4 it has taken one Zn's site in r²SCAN, so the atom without a site is the host's. At a charge of −2 it has taken one Se's site in r²SCAN, so the atom without a site is the host's.", "r²SCAN": 2.29, "HSE06": 2.38, "DD-RSH-CAM": 2.77}, {"member": "P", "note": "It rests on a trapped carrier's orbital in r²SCAN.", "r²SCAN": 1.65, "HSE06": 1.49, "DD-RSH-CAM": 1.82}, {"member": "Cl", "note": "It is (+1/−1) in each method.", "r²SCAN": 1.31, "HSE06": 1.33, "DD-RSH-CAM": 1.59}, {"member": "Ar", "note": "None was found in each method. Its charges are probably the host's."}, {"member": "K", "note": "None was found in each method."}, {"member": "Ti", "note": "None is counted, though there may be one, in each method."}, {"member": "Cr", "note": "None is counted, though there may be one, in each method."}, {"member": "Mn", "note": "None is counted, though there may be one, in each method."}, {"member": "Fe", "note": "None was found in r²SCAN. None is counted, though there may be one, in HSE06 and DD-RSH-CAM."}, {"member": "Co", "note": "None is counted, though there may be one, in each method."}, {"member": "Ni", "note": "None is counted, though there may be one, in r²SCAN and HSE06. It isn't settled in DD-RSH-CAM."}, {"member": "Cu", "note": "None was found in each method."}, {"member": "As", "note": "At a charge of +3 it has taken one Zn's site in r²SCAN, so the atom without a site is the host's.", "r²SCAN": 1.64, "HSE06": 1.65, "DD-RSH-CAM": 1.96}, {"member": "Mo", "note": "None is counted, though there may be one, in each method."}, {"member": "Ru", "note": "None was found in each method."}, {"member": "Pd", "note": "None is counted, though there may be one, in each method."}, {"member": "Ag", "note": "None was found in each method."}, {"member": "Ta", "note": "None is counted, though there may be one, in each method. It was also given starting structures that our other runs suggested, which other members may have lacked. At a charge of +4 it has taken one Zn's site in r²SCAN, so the atom without a site is the host's."}, {"member": "W", "note": "None is counted, though there may be one, in each method. It was also given starting structures that our other runs suggested, which other members may have lacked."}, {"member": "Pt", "note": "None is counted, though there may be one, in each method."}, {"member": "Au", "note": "None is counted, though there may be one, in r²SCAN and HSE06.", "DD-RSH-CAM": 2.94}], "agreement": {"margin": 0.05, "all methods": {"on_each_member's_sign": {"agree": 10, "disagree": 0}, "on_each_pair's_order": {"agree": 38, "disagree": 1, "too_close_to_tell": 6}}, "r²SCAN against DD-RSH-CAM": {"on_each_member's_sign": {"agree": 10, "disagree": 0}, "on_each_pair's_order": {"agree": 38, "disagree": 1, "too_close_to_tell": 6}, "mean_difference": -0.369, "mean_absolute_difference_as_percent_of_the_mean_size": 18.4, "mean_absolute_difference_in_changes_between_members_as_percent_of_their_mean_size": 18.0}, "HSE06 against DD-RSH-CAM": {"on_each_member's_sign": {"agree": 10, "disagree": 0}, "on_each_pair's_order": {"agree": 41, "disagree": 0, "too_close_to_tell": 4}, "mean_difference": -0.345, "mean_absolute_difference_as_percent_of_the_mean_size": 17.2, "mean_absolute_difference_in_changes_between_members_as_percent_of_their_mean_size": 14.8}}}, {"quantity": "formation energy from the elements at 0 K, with the Fermi level in mid-gap, in eV", "methods_and_checks": ["The guest comes from its element at 0 K, and any atom that it replaces returns to its own, so no compound limits their chemical potentials. The Fermi level is in the middle of HSE06's gap, and each method has its own lowest charge there. The elements have r²SCAN's structures and magnetic orders in each method, but for weak moments and moves worth under 0.05 eV, and any change that r²SCAN found in a larger supercell is added in each. Unless it's noted otherwise, the r²SCAN and rev-vdW-DF2 values are VASP's, shifted by our DFT code's difference from it on single points in r²SCAN. The HSE06 value comes from the same code and supercells as its levels, with no dispersion forces. The rev-vdW-DF2 value comes from single points in VASP on r²SCAN's structures and spins, at each charge within 0.5 eV of the lowest in r²SCAN. HSE06's and rev-vdW-DF2's formation energies haven't been checked against measurements."], "members": [{"member": "H", "r²SCAN": 1.32, "HSE06": 1.32, "rev-vdW-DF2": 1.31}, {"member": "Li", "r²SCAN": -0.96, "HSE06": -0.93, "rev-vdW-DF2": -0.9}, {"member": "B", "note": "At a charge of +1 it has taken one Zn's site in r²SCAN, so the atom without a site is the host's.", "r²SCAN": 4.06, "HSE06": 4.06, "rev-vdW-DF2": 3.65}, {"member": "C", "r²SCAN": 5.51, "HSE06": 5.83, "rev-vdW-DF2": 5.52}, {"member": "N", "r²SCAN": 3.75, "HSE06": 4.04, "rev-vdW-DF2": 3.64}, {"member": "O", "r²SCAN": 0.28, "HSE06": 0.51, "rev-vdW-DF2": 0.12}, {"member": "F", "r²SCAN": -2.06, "HSE06": -1.71, "rev-vdW-DF2": -1.92}, {"member": "Na", "r²SCAN": -0.21, "HSE06": -0.04, "rev-vdW-DF2": -0.07}, {"member": "Mg", "note": "It was also given starting structures that our other runs suggested, which other members may have lacked. At a charge of 0 it has taken one Zn's site in r²SCAN, so the atom without a site is the host's.", "r²SCAN": 0.31, "HSE06": 0.37, "rev-vdW-DF2": 0.39}, {"member": "Al", "note": "It was also given starting structures that our other runs suggested, which other members may have lacked. At a charge of +3 and +1 it has taken one Zn's site in r²SCAN, so the atom without a site is the host's.", "r²SCAN": 1.7, "HSE06": 1.61, "rev-vdW-DF2": 1.69}, {"member": "Si", "note": "HSE06 isn't given the part of the larger supercell's change that it has already gained. It was also given starting structures that our other runs suggested, which other members may have lacked. At a charge of +4 it has taken one Zn's site in r²SCAN, so the atom without a site is the host's. At a charge of −2 it has taken one Se's site in r²SCAN, so the atom without a site is the host's.", "r²SCAN": 3.93, "HSE06": 3.89, "rev-vdW-DF2": 3.35}, {"member": "P", "note": "The charge in mid-gap is 0 in r²SCAN, +1 in HSE06.", "r²SCAN": 3.41, "HSE06": 3.59}, {"member": "Cl", "r²SCAN": 1.76, "HSE06": 1.99, "rev-vdW-DF2": 1.44}, {"member": "Ar", "note": "Its charges are probably the host's.", "r²SCAN": 3.92, "HSE06": 4.12, "rev-vdW-DF2": 3.69}, {"member": "K", "r²SCAN": 1.25, "HSE06": 1.52, "rev-vdW-DF2": 1.17}, {"member": "Ti", "note": "HSE06's value rests on elemental Ti, and a hybrid is poorly suited to a metal with partly filled d bands.", "r²SCAN": 1.08, "HSE06": 0.71, "rev-vdW-DF2": 1.41}, {"member": "Cr", "r²SCAN": 1.69, "rev-vdW-DF2": 2.22}, {"member": "Mn", "note": "HSE06's value rests on elemental Mn, and a hybrid is poorly suited to a magnetic metal.", "r²SCAN": 1.03, "HSE06": 0.44, "rev-vdW-DF2": 1.71}, {"member": "Fe", "r²SCAN": 2.25, "rev-vdW-DF2": 2.52}, {"member": "Co", "r²SCAN": 1.73, "rev-vdW-DF2": 2.24}, {"member": "Ni", "note": "The charge in mid-gap is +1 in r²SCAN, +1 in HSE06, 0 in rev-vdW-DF2. HSE06's value rests on elemental Ni, and a hybrid is poorly suited to a magnetic metal.", "r²SCAN": 1.94, "HSE06": 1.19, "rev-vdW-DF2": 1.94}, {"member": "Cu", "r²SCAN": 1.33, "HSE06": 1.02, "rev-vdW-DF2": 1.33}, {"member": "As", "note": "At a charge of +3 it has taken one Zn's site in r²SCAN, so the atom without a site is the host's.", "r²SCAN": 3.52, "HSE06": 3.59, "rev-vdW-DF2": 3.25}, {"member": "Mo", "note": "HSE06's value rests on elemental Mo, and a hybrid is poorly suited to a metal with partly filled d bands.", "r²SCAN": 3.89, "HSE06": 3.69, "rev-vdW-DF2": 4.09}, {"member": "Ru", "note": "HSE06's value rests on elemental Ru, and a hybrid is poorly suited to a metal with partly filled d bands.", "r²SCAN": 3.34, "HSE06": 2.83, "rev-vdW-DF2": 3.54}, {"member": "Pd", "note": "HSE06's value rests on elemental Pd, and a hybrid is poorly suited to a metal with partly filled d bands.", "r²SCAN": 1.58, "HSE06": 1.26, "rev-vdW-DF2": 1.62}, {"member": "Ag", "r²SCAN": 1.59, "HSE06": 1.57, "rev-vdW-DF2": 1.58}, {"member": "Ta", "note": "HSE06's value rests on elemental Ta, and a hybrid is poorly suited to a metal with partly filled d bands. It was also given starting structures that our other runs suggested, which other members may have lacked. At a charge of +4 it has taken one Zn's site in r²SCAN, so the atom without a site is the host's.", "r²SCAN": 3.61, "HSE06": 3.5, "rev-vdW-DF2": 3.85}, {"member": "W", "note": "HSE06's value rests on elemental W, and a hybrid is poorly suited to a metal with partly filled d bands. It was also given starting structures that our other runs suggested, which other members may have lacked.", "r²SCAN": 5.28, "HSE06": 5.19, "rev-vdW-DF2": 5.32}, {"member": "Pt", "note": "HSE06's value rests on elemental Pt, and a hybrid is poorly suited to a metal with partly filled d bands.", "r²SCAN": 2.19, "HSE06": 2.03, "rev-vdW-DF2": 2.28}, {"member": "Au", "r²SCAN": 2.09, "HSE06": 2.15, "rev-vdW-DF2": 2.13}], "agreement": {"margin": 0.1, "all methods": {"on_each_member's_sign": {"agree": 30, "disagree": 0, "too_close_to_tell": 1}, "on_each_pair's_order": {"agree": 390, "disagree": 34, "too_close_to_tell": 38}}, "rev-vdW-DF2 against r²SCAN": {"on_each_member's_sign": {"agree": 29, "disagree": 0, "too_close_to_tell": 1}, "on_each_pair's_order": {"agree": 383, "disagree": 19, "too_close_to_tell": 33}, "mean_difference": 0.047, "mean_absolute_difference_as_percent_of_the_mean_size": 8.4, "mean_absolute_difference_in_changes_between_members_as_percent_of_their_mean_size": 15.2}, "HSE06 against r²SCAN": {"on_each_member's_sign": {"agree": 27, "disagree": 0, "too_close_to_tell": 1}, "on_each_pair's_order": {"agree": 342, "disagree": 8, "too_close_to_tell": 28}, "mean_difference": -0.0393, "mean_absolute_difference_as_percent_of_the_mean_size": 9.0, "mean_absolute_difference_in_changes_between_members_as_percent_of_their_mean_size": 15.4}}}, {"quantity": "its charge with the Fermi level in mid-gap", "methods_and_checks": ["Each member is one guest atom in a supercell at one k-point, corrected for the cell's size, and usually by a larger cell in r²SCAN, which in narrow gaps has four. With VASP its structures were searched for in PBEsol and relaxed in r²SCAN, with rVV10 where that is named. The hybrids HSE06 and DD-RSH-CAM, in our DFT code, start mainly from those and from each other's, and r²SCAN's levels are set against HSE06's band edges, so the three aren't independent. Spin–orbit coupling is left out. Where an element has several sites, members may be on different ones. A value that isn't settled is left out, and the members' own records have further doubts. On 104 measured levels r²SCAN was 14% of the gap off on average, which passed our mark. It missed on 3d metals on a site and in Ge. On 105 measured levels HSE06 was 13% of the gap off on average, which passed our mark. It missed on 3d metals on a site, on interstitials and in Ge. On 98 measured levels DD-RSH-CAM was 16% of the gap off on average, which passed our mark. It missed on 3d metals on a site, on interstitials, in Ge, on single acceptors, on interstitial hydrogen and on 3d metals. The tests of the method as it's run here weren't blind: the calculation, and our rules for which values count, were refined after results on those cases had been seen, though nothing was fitted to them. In earlier blind tests against measurement, all three passed our mark on hydrogen and missed it on single donors, and r²SCAN passed it on 3d metals and missed it on single acceptors. In the tallies, a charge of 0 or two equal charges count as too close to tell."], "members": [{"member": "H", "r²SCAN": 1.0, "HSE06": 1.0, "DD-RSH-CAM": 1.0}, {"member": "Li", "r²SCAN": 1.0, "HSE06": 1.0, "DD-RSH-CAM": 1.0}, {"member": "B", "note": "At a charge of +1 it has taken one Zn's site in r²SCAN, so the atom without a site is the host's.", "r²SCAN": 1.0, "HSE06": 1.0, "DD-RSH-CAM": 1.0}, {"member": "C", "r²SCAN": 0.0, "HSE06": 0.0, "DD-RSH-CAM": 0.0}, {"member": "N", "r²SCAN": 0.0, "HSE06": 0.0, "DD-RSH-CAM": 0.0}, {"member": "O", "r²SCAN": 0.0, "HSE06": 0.0, "DD-RSH-CAM": 0.0}, {"member": "F", "r²SCAN": -1.0, "HSE06": -1.0, "DD-RSH-CAM": -1.0}, {"member": "Na", "r²SCAN": 1.0, "HSE06": 1.0, "DD-RSH-CAM": 1.0}, {"member": "Mg", "note": "It was also given starting structures that our other runs suggested, which other members may have lacked. At a charge of 0 it has taken one Zn's site in r²SCAN, so the atom without a site is the host's.", "r²SCAN": 2.0, "HSE06": 2.0, "DD-RSH-CAM": 2.0}, {"member": "Al", "note": "It was also given starting structures that our other runs suggested, which other members may have lacked. At a charge of +3 and +1 it has taken one Zn's site in r²SCAN, so the atom without a site is the host's.", "r²SCAN": 3.0, "HSE06": 3.0, "DD-RSH-CAM": 3.0}, {"member": "Si", "note": "HSE06 isn't given the part of the larger supercell's change that it has already gained. It was also given starting structures that our other runs suggested, which other members may have lacked. At a charge of +4 it has taken one Zn's site in r²SCAN, so the atom without a site is the host's. At a charge of −2 it has taken one Se's site in r²SCAN, so the atom without a site is the host's.", "r²SCAN": 2.0, "HSE06": 2.0, "DD-RSH-CAM": 2.0}, {"member": "P", "r²SCAN": 0.0, "HSE06": 1.0, "DD-RSH-CAM": 1.0}, {"member": "Cl", "r²SCAN": 1.0, "HSE06": 1.0, "DD-RSH-CAM": 1.0}, {"member": "Ar", "note": "Its charges are probably the host's.", "r²SCAN": 0.0, "HSE06": 0.0, "DD-RSH-CAM": 0.0}, {"member": "K", "r²SCAN": 1.0, "HSE06": 1.0, "DD-RSH-CAM": 1.0}, {"member": "Ti", "r²SCAN": 2.0, "HSE06": 2.0, "DD-RSH-CAM": 2.0}, {"member": "Cr", "r²SCAN": 1.0}, {"member": "Mn", "r²SCAN": 2.0, "HSE06": 2.0, "DD-RSH-CAM": 2.0}, {"member": "Fe", "r²SCAN": 1.0, "DD-RSH-CAM": 2.0}, {"member": "Co", "r²SCAN": 1.0, "DD-RSH-CAM": 2.0}, {"member": "Ni", "r²SCAN": 1.0, "HSE06": 1.0}, {"member": "Cu", "r²SCAN": 1.0, "HSE06": 1.0, "DD-RSH-CAM": 1.0}, {"member": "As", "note": "At a charge of +3 it has taken one Zn's site in r²SCAN, so the atom without a site is the host's.", "r²SCAN": 1.0, "HSE06": 1.0, "DD-RSH-CAM": 1.0}, {"member": "Mo", "r²SCAN": 2.0, "HSE06": 2.0, "DD-RSH-CAM": 2.0}, {"member": "Ru", "r²SCAN": 1.0, "HSE06": 1.0, "DD-RSH-CAM": 1.0}, {"member": "Pd", "r²SCAN": 0.0, "HSE06": 0.0, "DD-RSH-CAM": 0.0}, {"member": "Ag", "r²SCAN": 1.0, "HSE06": 1.0, "DD-RSH-CAM": 1.0}, {"member": "Ta", "note": "It was also given starting structures that our other runs suggested, which other members may have lacked. At a charge of +4 it has taken one Zn's site in r²SCAN, so the atom without a site is the host's.", "r²SCAN": 2.0, "HSE06": 2.0, "DD-RSH-CAM": 2.0}, {"member": "W", "note": "It was also given starting structures that our other runs suggested, which other members may have lacked.", "r²SCAN": 2.0, "HSE06": 2.0, "DD-RSH-CAM": 2.0}, {"member": "Pt", "r²SCAN": 0.0, "HSE06": 0.0, "DD-RSH-CAM": 0.0}, {"member": "Au", "r²SCAN": 1.0, "HSE06": 1.0, "DD-RSH-CAM": 1.0}], "agreement": {"all methods": {"on_each_member's_sign": {"agree": 23, "disagree": 0, "too_close_to_tell": 7}, "on_each_pair's_order": {"agree": 276, "disagree": 0, "too_close_to_tell": 157}}, "DD-RSH-CAM against r²SCAN": {"on_each_member's_sign": {"agree": 22, "disagree": 0, "too_close_to_tell": 7}, "on_each_pair's_order": {"agree": 261, "disagree": 0, "too_close_to_tell": 145}, "mean_difference": 0.103, "mean_absolute_difference_as_percent_of_the_mean_size": 9.7, "mean_absolute_difference_in_changes_between_members_as_percent_of_their_mean_size": 19.9}, "HSE06 against r²SCAN": {"on_each_member's_sign": {"agree": 21, "disagree": 0, "too_close_to_tell": 7}, "on_each_pair's_order": {"agree": 258, "disagree": 0, "too_close_to_tell": 120}, "mean_difference": 0.0357, "mean_absolute_difference_as_percent_of_the_mean_size": 3.3, "mean_absolute_difference_in_changes_between_members_as_percent_of_their_mean_size": 7.2}}}, {"quantity": "the distance from the guest to its nearest atom at that charge, in Å", "methods_and_checks": ["It is VASP's, in the first supercell, after a search in PBEsol, and wasn't checked against measurement. Each functional relaxes from the last one's structure, and stops once it's predicted to gain under 8 meV more (16 in r²SCAN, after its first step), so distances may be a few hundredths of an Å off its own minimum, or still the last one's."], "members": [{"member": "H", "r²SCAN": 1.49}, {"member": "Li", "r²SCAN": 2.46}, {"member": "B", "note": "At a charge of +1 it has taken one Zn's site in r²SCAN, so the atom without a site is the host's.", "r²SCAN": 1.93}, {"member": "C", "r²SCAN": 1.83}, {"member": "N", "r²SCAN": 1.84}, {"member": "O", "r²SCAN": 1.8}, {"member": "F", "r²SCAN": 2.21}, {"member": "Na", "r²SCAN": 2.66}, {"member": "Mg", "note": "It was also given starting structures that our other runs suggested, which other members may have lacked. At a charge of 0 it has taken one Zn's site in r²SCAN, so the atom without a site is the host's.", "r²SCAN": 2.48}, {"member": "Al", "note": "It was also given starting structures that our other runs suggested, which other members may have lacked. At a charge of +3 and +1 it has taken one Zn's site in r²SCAN, so the atom without a site is the host's.", "r²SCAN": 2.4}, {"member": "Si", "note": "HSE06 isn't given the part of the larger supercell's change that it has already gained. It was also given starting structures that our other runs suggested, which other members may have lacked. At a charge of +4 it has taken one Zn's site in r²SCAN, so the atom without a site is the host's. At a charge of −2 it has taken one Se's site in r²SCAN, so the atom without a site is the host's.", "r²SCAN": 2.62}, {"member": "P", "r²SCAN": 2.2}, {"member": "Cl", "r²SCAN": 2.29}, {"member": "Ar", "note": "Its charges are probably the host's.", "r²SCAN": 2.61}, {"member": "K", "r²SCAN": 2.73}, {"member": "Ti", "r²SCAN": 2.69}, {"member": "Cr", "r²SCAN": 2.53}, {"member": "Mn", "r²SCAN": 2.49}, {"member": "Fe", "r²SCAN": 2.57}, {"member": "Co", "r²SCAN": 2.57}, {"member": "Ni", "r²SCAN": 2.34}, {"member": "Cu", "r²SCAN": 2.48}, {"member": "As", "note": "At a charge of +3 it has taken one Zn's site in r²SCAN, so the atom without a site is the host's.", "r²SCAN": 2.29}, {"member": "Mo", "r²SCAN": 2.61}, {"member": "Ru", "r²SCAN": 2.6}, {"member": "Pd", "r²SCAN": 2.48}, {"member": "Ag", "r²SCAN": 2.61}, {"member": "Ta", "note": "It was also given starting structures that our other runs suggested, which other members may have lacked. At a charge of +4 it has taken one Zn's site in r²SCAN, so the atom without a site is the host's.", "r²SCAN": 2.71}, {"member": "W", "note": "It was also given starting structures that our other runs suggested, which other members may have lacked.", "r²SCAN": 2.59}, {"member": "Pt", "r²SCAN": 2.36}, {"member": "Au", "r²SCAN": 2.41}]}]}